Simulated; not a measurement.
{"formula": "Y4PtAg3", "space_group": "P4/mmm", "property": "optical response and colour of a metal", "method": {"name": "r²SCAN", "program": "dft", "known_error": "In our tests on 21 metals, its reflectance near 633 nm missed the measured one by 4 percentage points in the median, but by 19 to 28 in copper, TiN and AuAl₂, and in an earlier test by 38 in VN."}, "notes": ["The spectrum is that of independent particles, without local fields or spin–orbit coupling. The free electrons' damping isn't calculated, but taken as 0.1 eV. The transitions between bands are smeared by 0.1 eV, and their lifetimes, which would smooth peaks and dips, are left out.", "A reflectance is a flat surface's at normal incidence, and the colour is that of its mirror reflection in daylight. They and ε are means over polarisations. The film is free-standing and has that mean ε, and the sunlight is AM1.5G. The sphere is far smaller than the wavelength, and a value for a range is a mean over photon energy.", "r²SCAN puts the filled d bands of Ag too high, so any transitions from them begin too low, in a true metal by some tenths of an eV.", "The lowest plasmon is taken as the first energy at which ε₁ rises through zero with an ε₂ under 2, or under 5 if that zero is sharp. The strongest peak of energy loss can lie far higher. Over 8 eV ε₁ often grazes zero, so the plasmon can be many eV wide, and another zero could have counted. Its energy hasn't been tested against measurement."], "structure": {"cell": {"a": 3.577, "c": 14.441}, "sites": [["Y", "2g", 0, 0, 0.1152], ["Y", "2g", 0, 0, 0.3725], ["Pt", "1c", 0.5, 0.5, 0], ["Ag", "1d", 0.5, 0.5, 0.5], ["Ag", "2h", 0.5, 0.5, 0.2469]], "relaxed_in": "r²SCAN", "starting_structure": "a calculated one from the Alexandria database"}, "values": {"unscreened_plasma_energy_of_free_electrons_eV": 5.1, "least_unscreened_plasma_energy_over_polarisations_eV": 4.92, "polarisation_of_plasmon_and_onset": "none, as they are those of the mean ε", "lowest_plasmon_eV": 11.54, "interband_onset_eV": null, "reflectance_percent": {"450 nm": 33, "550 nm": 40, "633 nm": 52, "650 nm": 55}, "permittivity_at_633_nm": {"ε1": -3.8, "ε2": 6.0}, "interband_ε2": {"0.5 eV": 63, "0.75 eV": 38, "1 eV": 18, "1.25 eV": 12, "1.5 eV": 6.5, "2 eV": 5.6, "3 eV": 5.1, "5 eV": 8.0}, "plasmonic_quality_−ε1/ε2_at_633_nm": 0.63, "colour_CIELAB": {"L*": 71, "a*": 4, "b*": 11, "C*": 12}, "sunlight_absorbed_by_an_opaque_piece_percent": 38, "daylight_through_a_10_nm_film_percent": 53, "width_of_hyperbolic_range_eV": 0.0, "absorption_of_a_small_sphere_in_water_um2_per_um3": {"400 to 700 nm": 34, "700 to 1350 nm": 7.1}, "mean_interband_ε2_from_800_to_2500_nm": 25}, "ground_state": {"method": "r²SCAN", "program": "dft", "energy_above_hull_meV_per_atom": 19, "magnetic_order": "none"}, "notes_on_the_results": {"notes": ["The free electrons' plasma energy is 5.10 eV (5.2 across c and 4.9 along c). The mean ε₁ first rises through zero at 2.72 eV, but with an ε₂ of 5.8 that is too damped to count as a plasmon. The lowest zero that is sharp, or has little loss, is the plasmon at 11.54 eV.", "Up to 8 eV, the mean ε₂ of the transitions between bands has a local peak of 8.7 at 4.6 eV. It is already over 1 at 0.3 eV, the lowest energy that is looked at, so no onset is given. A clear window, in which it stays under 1 just above the plasmon, is looked for only where the plasmon lies under 5 eV.", "Between 0.5 and 5 eV, a small sphere of it in water absorbs with its most prominent peak at 2.76 eV, where its cross-section for each volume is 37 μm² per μm³ and ε is 0.00 + 5.8i for the polarisation that absorbs most. By 5 eV that cross-section has risen further, to 54. The sphere's plasmon needs ε₁ near −3.5 and a small ε₂.", "From 5.30 eV to 5.69 eV, ε₁ is negative for one polarisation and positive for another, and that is the widest of several such stretches. But to count as hyperbolic it has to be larger in size than ε₂ in both, and no such range is 0.05 eV wide. Within that stretch it comes nearest at 5.52 eV, where ε is 0.48 + 7.1i across c and −0.49 + 7.1i along c."]}, "run_times": {"this_property": ["r²SCAN single point with independent-particle optics (8 atoms, 324 k-points, 162-point k-mesh for the optics, 140 bands, k·p interpolation between the k-points): 71 s on 4 vCPUs (AMD EPYC)."]}}